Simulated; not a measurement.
{"material": "W(110) on TiC(001) (rock salt structure)", "family": "metal films on conducting carbides and nitrides", "design": {"metal": "W(110)", "substrate": "TiC(001)"}, "interface": "W(110) on TiC(001) (rock salt structure)", "metal_structure": "bcc", "model": "A clean film on a clean face, at 0 K. It is strained to a common cell with at least six of its atoms to a layer, and never to a smaller one or a multiple of that, even where the two lattices match, so it usually meets the face at many different sites. The work of adhesion is the work to part them, or twice the metal's surface energy if that is less. The contact angle follows from it by the Young–Dupré equation.", "method": "r²SCAN+rVV10 with PAW at 450 eV, in the DFT code. The learned potential PET-MAD searched for the face's reconstruction and the film's placing, and DFT relaxed the lowest that it found, with the ceramic's lower half held and the film's outer layers rigid. There is no dipole correction. Each material's crystal and surface energy, and an insulator's band edges, were calculated once beforehand, and aren't among this design's timed runs.", "check_against_measurements": {"summary": "The work of adhesion was compared with published wetting, mostly read at second hand (Samsonov 1980, Xiao 1996, Nicholas 1998, Frage 2002, and others). Nearly all is of liquid drops, whose works were divided by 0.78, the median ratio of the liquids' measured tensions to the calculated surface energies. Only six pairs on these crystals were scored, too few for a verdict. Changes between Ag, Cu, Co and Ni on TiN were 0.89 J/m² off, against 1.68 for predicting none. The one change of substrate was 2.7 J/m² off, against a single doubtful angle for Co on ZrN, so the least change is supported only for a change of metal. On TiN and TiC, Ag, Cu, Co and Sn came out 0.5 to 1.2 J/m² too high. Pairs that reacted in the laboratory or were disputed were left out, though some are allowed here, such as Co on TiC. The angle was not scored, and the height is unchecked. Those six are all on the rock salt structure. Two that were found later, Cu on Mo₂C and Ag on Ti₂SnC, were missed by 0.1 and 0.2 J/m². The second was calculated to wet fully, so its value is just twice silver's surface energy. The other structures are unchecked, as are films of Sb, Bi and compounds.", "properties": {"work of adhesion": {"bar": "missed, with an error in a change of 1.30 J/m² where at most 0.45 was allowed, on 4 independent changes where 8 were needed", "least_change_taken_as_resolved": "1.5 J/m²"}}}, "work_of_adhesion_J_per_m2": 4.04, "work_to_part_J_per_m2": 4.04, "work_to_part_before_sides_relax_J_per_m2": 5.48, "work_to_part_by_PET_MAD_J_per_m2": 3.77, "contact_angle_degrees": 88, "metal_surface_energy_J_per_m2": 3.91, "ceramic_surface_energy_mean_of_both_faces_J_per_m2": 2.1, "first_layer_above_highest_ceramic_atom_angstrom": 1.52, "first_layer_to_nearest_ceramic_atom": {"W–C": {"least_angstrom": 2.17, "mean_angstrom": 2.27}, "W–Ti": {"least_angstrom": 2.59, "mean_angstrom": 2.72}}, "area_angstrom2": 84.0, "film_principal_strains": [0.0024, -0.0116], "angle_as_laid_between_film_shortest_in_plane_bond_and_face_shortest_repeat_degrees": 21.8, "k_mesh": [4, 2, 1], "structure_relaxed_by_PET_MAD": {"cell_angstrom": [[3.055, 6.111, 0.0], [-12.221, 3.055, 0.0], [0.0, 0.0, 26.513]], "elements": ["C", "C", "C", "C", "C", "C", "C", "C", "C", "Ti", "Ti", "Ti", "Ti", "Ti", "Ti", "Ti", "Ti", "Ti", "C", "C", "C", "C", "C", "C", "C", "C", "C", "Ti", "Ti", "Ti", "Ti", "Ti", "Ti", "Ti", "Ti", "Ti", "C", "C", "C", "C", "C", "C", "C", "C", "C", "Ti", "Ti", "Ti", "Ti", "Ti", "Ti", "Ti", "Ti", "Ti", "C", "C", "C", "C", "C", "C", "C", "C", "C", "Ti", "Ti", "Ti", "Ti", "Ti", "Ti", "Ti", "Ti", "Ti", "W", "W", "W", "W", "W", "W", "W", "W", "W", "W", "W", "W", "W", "W", "W", "W", "W", "W", "W", "W", "W", "W", "W", "W", "W", "W", "W", "W", "W", "W", "W", "W", "W", "W", "W", "W", "W", "W", "W", "W", "W", "W", "W", "W", "W", "W", "W", "W"], "positions_angstrom": [[-7.638, 4.582, 5.5], [-7.638, 7.637, 5.5], [-4.583, 4.582, 5.5], [-4.583, 7.637, 5.5], [-1.527, 4.582, 5.5], [-4.583, 1.527, 5.5], [-10.693, 4.582, 5.5], [1.528, 4.582, 5.5], [-1.527, 1.527, 5.5], [-9.166, 3.055, 5.599], [-9.166, 6.11, 5.599], [-6.11, 3.055, 5.599], [-6.11, 6.11, 5.599], [-3.055, 3.055, 5.599], [-3.055, 6.11, 5.599], [-9.166, 9.166, 5.599], [0.0, 3.055, 5.599], [0.0, 6.11, 5.599], [-9.166, 3.055, 7.687], [-9.166, 6.111, 7.687], [-6.111, 3.055, 7.687], [-6.111, 6.111, 7.687], [-3.055, 3.055, 7.687], [-3.055, 6.111, 7.687], [0.0, 0.0, 7.687], [0.0, 3.055, 7.687], [0.0, 6.111, 7.687], [-7.638, 4.583, 7.687], [-7.638, 7.638, 7.687], [-4.583, 4.583, 7.687], [-4.583, 7.638, 7.687], [-1.528, 4.583, 7.687], [-4.583, 1.528, 7.687], [-10.694, 4.583, 7.687], [1.528, 4.583, 7.687], [-1.528, 1.528, 7.687], [-7.658, 4.561, 9.852], [-7.657, 7.654, 9.856], [-4.582, 4.581, 9.812], [-4.599, 7.639, 9.841], [-1.506, 4.604, 9.851], [-4.564, 1.525, 9.845], [-10.686, 4.561, 9.896], [1.522, 4.605, 9.896], [-1.507, 1.511, 9.858], [-9.174, 3.054, 9.764], [-9.175, 6.106, 9.86], [-6.118, 3.058, 9.846], [-6.13, 6.108, 9.833], [-3.033, 3.061, 9.834], [-3.045, 6.111, 9.846], [0.0, 0.003, 9.767], [0.013, 3.066, 9.861], [0.009, 6.117, 9.763], [-9.112, 2.994, 12.688], [-9.164, 6.112, 12.184], [-6.072, 3.06, 12.092], [-6.183, 6.118, 12.012], [-2.977, 3.052, 12.014], [-3.093, 6.104, 12.085], [0.004, 0.004, 12.764], [0.004, 3.062, 12.181], [-0.048, 6.18, 12.697], [-7.546, 4.521, 11.929], [-7.666, 7.587, 11.908], [-4.581, 4.584, 11.862], [-4.58, 7.529, 11.883], [-1.612, 4.652, 11.928], [-4.586, 1.639, 11.89], [-10.589, 4.614, 11.979], [1.431, 4.561, 11.98], [-1.491, 1.587, 11.912], [-10.705, 9.501, 14.312], [-9.604, 13.798, 14.303], [-11.86, 12.162, 14.134], [-13.635, 10.202, 14.391], [-12.687, 14.747, 14.242], [-14.797, 12.775, 14.249], [-16.901, 11.204, 14.38], [-15.625, 15.353, 14.132], [-17.885, 13.715, 14.299], [-19.837, 11.904, 14.309], [-18.699, 16.202, 14.243], [-8.786, 11.313, 14.242], [-9.161, 9.174, 16.584], [-8.136, 13.484, 16.524], [-10.2, 11.699, 16.51], [-12.228, 9.928, 16.56], [-11.21, 14.23, 16.538], [-13.241, 12.491, 16.525], [-15.271, 10.703, 16.56], [-14.245, 15.026, 16.523], [-16.277, 13.285, 16.536], [-18.314, 11.475, 16.558], [-17.287, 15.814, 16.508], [-19.351, 14.03, 16.525], [-10.688, 9.555, 18.777], [-9.67, 13.884, 18.777], [-11.706, 12.101, 18.777], [-13.743, 10.319, 18.777], [-12.725, 14.648, 18.777], [-14.762, 12.865, 18.777], [-16.799, 11.083, 18.777], [-15.78, 15.411, 18.777], [-17.817, 13.629, 18.777], [-19.854, 11.847, 18.777], [-18.836, 16.175, 18.777], [-8.651, 11.338, 18.777], [-9.16, 9.173, 21.013], [-8.142, 13.502, 21.013], [-10.179, 11.72, 21.013], [-12.216, 9.937, 21.013], [-11.197, 14.266, 21.013], [-13.234, 12.483, 21.013], [-15.271, 10.701, 21.013], [-14.252, 15.029, 21.013], [-16.289, 13.247, 21.013], [-18.326, 11.465, 21.013], [-17.308, 15.793, 21.013], [-19.345, 14.011, 21.013]]}, "structure_relaxed_by_DFT": {"cell_angstrom": [[3.055, 6.111, 0.0], [-12.221, 3.055, 0.0], [0.0, 0.0, 26.513]], "elements": ["C", "C", "C", "C", "C", "C", "C", "C", "C", "Ti", "Ti", "Ti", "Ti", "Ti", "Ti", "Ti", "Ti", "Ti", "C", "C", "C", "C", "C", "C", "C", "C", "C", "Ti", "Ti", "Ti", "Ti", "Ti", "Ti", "Ti", "Ti", "Ti", "C", "C", "C", "C", "C", "C", "C", "C", "C", "Ti", "Ti", "Ti", "Ti", "Ti", "Ti", "Ti", "Ti", "Ti", "C", "C", "C", "C", "C", "C", "C", "C", "C", "Ti", "Ti", "Ti", "Ti", "Ti", "Ti", "Ti", "Ti", "Ti", "W", "W", "W", "W", "W", "W", "W", "W", "W", "W", "W", "W", "W", "W", "W", "W", "W", "W", "W", "W", "W", "W", "W", "W", "W", "W", "W", "W", "W", "W", "W", "W", "W", "W", "W", "W", "W", "W", "W", "W", "W", "W", "W", "W", "W", "W", "W", "W"], "positions_angstrom": [[-7.638, 4.582, 5.5], [-7.638, 7.637, 5.5], [-4.583, 4.582, 5.5], [-4.583, 7.637, 5.5], [-1.527, 4.582, 5.5], [-4.583, 1.527, 5.5], [-10.693, 4.582, 5.5], [1.528, 4.582, 5.5], [-1.527, 1.527, 5.5], [-9.166, 3.055, 5.599], [-9.166, 6.11, 5.599], [-6.11, 3.055, 5.599], [-6.11, 6.11, 5.599], [-3.055, 3.055, 5.599], [-3.055, 6.11, 5.599], [-9.166, 9.166, 5.599], [0.0, 3.055, 5.599], [0.0, 6.11, 5.599], [-9.166, 3.055, 7.687], [-9.166, 6.111, 7.687], [-6.111, 3.055, 7.687], [-6.111, 6.111, 7.687], [-3.055, 3.055, 7.687], [-3.055, 6.111, 7.687], [0.0, 0.0, 7.687], [0.0, 3.055, 7.687], [0.0, 6.111, 7.687], [-7.638, 4.583, 7.687], [-7.638, 7.638, 7.687], [-4.583, 4.583, 7.687], [-4.583, 7.638, 7.687], [-1.528, 4.583, 7.687], [-4.583, 1.528, 7.687], [-10.694, 4.583, 7.687], [1.528, 4.583, 7.687], [-1.528, 1.528, 7.687], [-7.654, 4.56, 9.845], [-7.657, 7.653, 9.858], [-4.584, 4.581, 9.81], [-4.599, 7.637, 9.836], [-1.512, 4.605, 9.845], [-4.568, 1.528, 9.839], [-10.685, 4.564, 9.877], [1.52, 4.602, 9.878], [-1.509, 1.513, 9.857], [-9.179, 3.048, 9.748], [-9.173, 6.104, 9.837], [-6.126, 3.058, 9.815], [-6.122, 6.101, 9.82], [-3.046, 3.063, 9.821], [-3.04, 6.106, 9.816], [0.0, 0.0, 9.76], [0.008, 3.063, 9.838], [0.013, 6.118, 9.75], [-9.11, 2.998, 12.714], [-9.171, 6.098, 12.198], [-6.066, 3.059, 12.094], [-6.186, 6.114, 12.024], [-2.979, 3.052, 12.025], [-3.107, 6.1, 12.08], [0.002, -0.003, 12.767], [0.008, 3.067, 12.194], [-0.052, 6.173, 12.711], [-7.557, 4.513, 11.93], [-7.664, 7.57, 11.918], [-4.583, 4.58, 11.873], [-4.581, 7.527, 11.882], [-1.606, 4.653, 11.928], [-4.592, 1.634, 11.889], [-10.6, 4.613, 11.974], [1.436, 4.555, 11.976], [-1.502, 1.597, 11.918], [-10.712, 9.504, 14.335], [-9.598, 13.779, 14.31], [-11.841, 12.156, 14.172], [-13.638, 10.195, 14.407], [-12.681, 14.736, 14.269], [-14.799, 12.792, 14.28], [-16.891, 11.214, 14.393], [-15.644, 15.36, 14.17], [-17.892, 13.736, 14.307], [-19.831, 11.898, 14.334], [-18.711, 16.221, 14.264], [-8.779, 11.294, 14.264], [-9.159, 9.174, 16.578], [-8.139, 13.483, 16.525], [-10.188, 11.701, 16.508], [-12.222, 9.925, 16.567], [-11.209, 14.228, 16.527], [-13.236, 12.488, 16.521], [-15.269, 10.703, 16.564], [-14.246, 15.032, 16.519], [-16.274, 13.287, 16.526], [-18.316, 11.479, 16.563], [-17.296, 15.813, 16.507], [-19.345, 14.031, 16.524], [-10.687, 9.556, 18.778], [-9.668, 13.885, 18.778], [-11.705, 12.103, 18.778], [-13.742, 10.32, 18.778], [-12.724, 14.649, 18.778], [-14.76, 12.866, 18.778], [-16.797, 11.084, 18.778], [-15.779, 15.412, 18.778], [-17.816, 13.63, 18.778], [-19.853, 11.848, 18.778], [-18.834, 16.176, 18.778], [-8.65, 11.339, 18.778], [-9.159, 9.175, 21.014], [-8.141, 13.503, 21.014], [-10.178, 11.721, 21.014], [-12.214, 9.938, 21.014], [-11.196, 14.267, 21.014], [-13.233, 12.484, 21.014], [-15.27, 10.702, 21.014], [-14.251, 15.031, 21.014], [-16.288, 13.248, 21.014], [-18.325, 11.466, 21.014], [-17.306, 15.794, 21.014], [-19.343, 14.012, 21.014]]}, "notes_on_the_results": {"warnings": ["The ceramic's highest atom, from which the height is taken, is one C that stands 0.73 Å higher than the top of the bare face. It needn't have risen alone."]}, "run_times": ["search of a film's placings with PET-MAD (120 atoms): 85 s on 16 vCPUs (Intel Xeon).", "r²SCAN+rVV10 relaxation of a slab, 5 runs (48 to 120 atoms): 57 to 261 s each on 16 vCPUs (AMD EPYC, Intel Xeon)."]}